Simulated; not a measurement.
{"material": "amorphous SiO₂/largely crystalline HfO₂ with an oxide layer of 75% Ti and 25% Dy", "family": "dipole layers between amorphous silica and largely crystalline hafnia", "design": {"dopant": "Dy", "codopant": "Ti", "share": 75}, "added_cations_1e14_per_cm2": {"Dy": 1.81, "Ti": 5.44}, "method": "Learned potentials made this structure. NEP89 quenched the two films, and PET-MAD relaxed them, and then, with every mass set to 25 u, melted the middle of the stack at 5000 K, held it at 3200 K for 4.5 ps, cooled it to 1400 K in 9 ps and then to 100 K, and relaxed it. r²SCAN in our DFT code at 500 eV (PAW, Γ point, dipole correction) then relaxed it for up to 12 steps, towards 0.12 eV/Å. Atoms tagged 0 stayed where the potentials put them, and those tagged 2 moved as one body. The undoped stacks' and crystalline oxides' values were calculated beforehand in our DFT code, with the same PAW files. A threshold shift is the vacuum step of a blank, which is the same stack with a layer of HfO₂, less this stack's. The learned potential is poor for open 4f shells, so it melted Y in place of Dy, and only the DFT relaxation tells the two apart. There Dy is trivalent, with its 4f electrons held in the core, so their levels are left out of the gap.", "check_against_measurements": "This method missed its check: for six elements, differences between mean shifts were 0.32 V off, where 0.25 was allowed and predicting no change gives 0.44. That supports a large change's direction, and not its size. The other quantities are unchecked. Measured with Dy alone, in other stacks: about −0.25 V from a 1 nm cap, of which an unknown share reached the interface (Van Elshocht et al., Journal of Vacuum Science and Technology B 27, 209, 2009). Measured with Ti alone, in other stacks: about +0.25 V for 1 nm of its oxide (Maeng et al., Applied Physics Letters 96, 082905, 2010).", "limits": "There is no silicon channel, gate metal or fixed charge, and the layer was put at the interface by hand. The potentials have no explicit long-range electrostatics. PET-MAD's energies favour large dipoles more than r²SCAN's do, so it probably exaggerates differences between layers. The slab's free faces can set its gap. The melt's height is fixed by an assumed volume for each oxide, which the added thickness mostly repeats.", "note": "This is one small glass. Its step scatters from glass to glass by 0.6 to 1.2 V, depending on the layer, so only the mean of many is a prediction. A state's shares are as our DFT code divides it among the atoms, and another division would give other shares.", "caution": "Some of these results are doubtful; see the notes after them.", "zero_of_the_shifts": "The blank only adds HfO₂ to HfO₂, which should shift nothing, yet its vacuum step lies 0.26 ± 0.05 V from that of the stack with no layer, for an unknown cause. So the zero of these shifts is unsure by about that much, and those from the blank were mostly more negative than the measured ones. This layer's mean shift is negative from the blank and positive from the stack with no layer, so the calculation doesn't show which way it moves a threshold.", "threshold_shift_of_all_cells_V": {"mean": -0.011, "standard_error": 0.064, "cells": 127, "mean_from_the_stack_with_no_layer": 0.257}, "r2SCAN": {"vacuum_step_hafnia_less_silica_eV": -1.543, "slab_gap_eV": 3.391, "highest_filled_state_shares": {"Si": 0.0, "O": 0.94, "Hf": 0.06, "Dy": 0.0, "Ti": 0.0}, "lowest_empty_state_shares": {"Si": 0.01, "O": 0.21, "Hf": 0.05, "Dy": 0.0, "Ti": 0.73}, "threshold_shift_V": -0.289, "largest_force_left_eV_per_angstrom": 0.059, "dopants": {"Dy": {"effective_coordination_number": 5.56, "oxygen_bond_angstrom": 2.263, "share_of_its_oxygens_on_Si": 0.5, "share_of_its_oxygens_on_Hf": 0.58}, "Ti": {"effective_coordination_number": 4.18, "oxygen_bond_angstrom": 1.841, "share_of_its_oxygens_on_Si": 0.64, "share_of_its_oxygens_on_Hf": 0.32}}, "Si_O_Si_bridges": 37, "oxygens_on_one_Si": 22, "O_O_bonds": 0}, "structure_from_the_learned_potentials": {"cell_angstrom": [10.5, 10.5, 29.0], "elements": "Si O O O O Si O Si O O O O O O O O Si O O O O Si Si O Si Si Si Si O O O O O O O O O Si O O O Si Si O O O Si O Si Si Si Si O O Si O O O O O O O Si Si O O Si Si O Si O O Hf O O O Hf O O Hf O Hf Hf Hf O O O Hf Hf Hf O O O O O O O O O O O Hf O Hf Hf O O O Hf Hf O Hf O Hf O O O O O Hf Hf O O O O O Hf O O O O Hf Hf O Hf O O O O O O O Hf Hf Dy Ti Ti O O O O Dy Ti O O O Ti Ti O O O O O O O O Ti", "tags": "11111001100110100000000001110111011111111100100110011011011010110000000121211111112121121212121212212222112111111121222221222111221221112222122211111111111111111111111", "positions_angstrom": [[10.396, 9.353, 10.881], [2.387, 1.652, 11.265], [9.398, 1.714, 13.868], [0.621, 7.929, 11.032], [4.056, 0.046, 10.328], [8.188, 0.898, 6.806], [1.486, 5.811, 5.157], [4.204, 1.451, 16.465], [5.762, 8.638, 15.109], [5.612, 6.841, 7.153], [10.018, 4.666, 8.416], [8.368, 3.536, 10.046], [1.555, 6.51, 12.886], [2.063, 1.444, 7.777], [9.003, 9.076, 10.118], [3.98, 1.221, 5.828], [5.26, 0.381, 6.399], [0.76, 6.857, 7.472], [5.217, 0.581, 7.999], [10.128, 4.132, 5.91], [8.543, 2.496, 7.132], [6.962, 6.324, 7.952], [1.515, 7.2, 6.066], [6.756, 0.891, 5.994], [4.861, 9.972, 9.108], [1.835, 6.892, 11.082], [9.372, 2.292, 10.388], [5.698, 3.134, 12.768], [9.312, 0.175, 5.831], [4.858, 1.943, 12.06], [8.202, 5.787, 11.388], [3.324, 7.372, 11.308], [3.102, 7.544, 6.28], [9.907, 10.014, 12.278], [7.066, 2.403, 13.328], [0.639, 7.026, 15.245], [6.287, 9.41, 9.746], [1.371, 2.325, 12.307], [1.019, 10.256, 10.074], [10.296, 1.764, 9.136], [6.614, 5.456, 9.294], [1.756, 7.635, 14.202], [1.259, 4.335, 5.87], [4.125, 8.691, 8.414], [1.532, 5.828, 9.835], [7.865, 5.227, 7.086], [2.407, 1.551, 6.146], [7.234, 10.248, 13.822], [7.681, 6.252, 12.866], [0.943, 5.465, 8.293], [9.067, 4.085, 7.165], [7.773, 9.159, 9.106], [4.906, 3.802, 14.012], [0.387, 9.993, 7.696], [6.957, 9.744, 15.33], [6.279, 6.975, 12.759], [1.448, 0.438, 5.45], [6.161, 4.106, 11.527], [1.988, 3.792, 12.642], [7.754, 7.709, 8.385], [10.454, 2.652, 11.578], [8.077, 10.421, 8.151], [7.324, 4.695, 10.548], [3.741, 0.865, 11.673], [0.643, 8.482, 5.513], [5.111, 9.277, 6.074], [0.287, 9.986, 6.073], [4.492, 8.036, 6.958], [2.027, 2.975, 5.413], [0.948, 0.635, 8.697], [1.867, 4.512, 7.373], [1.802, 10.027, 16.174], [8.447, 9.747, 22.305], [3.576, 8.199, 17.818], [4.567, 9.74, 23.791], [6.221, 4.678, 18.076], [10.03, 1.125, 19.702], [6.089, 9.86, 19.533], [8.726, 0.908, 18.163], [9.856, 4.67, 16.46], [5.918, 2.562, 19.576], [4.661, 7.896, 19.647], [0.613, 0.986, 23.402], [2.27, 9.848, 18.084], [7.332, 0.998, 22.022], [8.626, 6.17, 20.214], [1.51, 1.471, 13.699], [5.864, 0.993, 23.415], [7.415, 6.248, 18.504], [3.204, 6.231, 22.311], [3.566, 6.271, 20.157], [1.758, 9.733, 23.829], [6.02, 6.355, 19.939], [4.567, 6.235, 23.792], [3.631, 4.355, 18.043], [1.759, 6.23, 23.83], [8.759, 4.599, 18.208], [7.012, 6.247, 23.843], [1.762, 2.732, 23.828], [8.679, 6.306, 16.278], [4.617, 4.49, 21.827], [0.615, 7.984, 23.406], [4.613, 0.988, 21.83], [0.614, 4.483, 23.405], [2.177, 2.914, 18.457], [4.072, 0.443, 15.244], [4.57, 2.742, 23.784], [5.438, 2.514, 16.504], [4.264, 4.19, 15.917], [10.079, 7.827, 19.8], [1.247, 1.094, 18.438], [4.849, 0.934, 19.817], [0.645, 6.204, 19.611], [10.116, 4.514, 19.75], [9.86, 0.998, 21.818], [3.45, 2.702, 20.121], [9.864, 7.992, 21.822], [4.617, 7.983, 21.833], [9.817, 9.747, 23.776], [5.864, 4.493, 23.417], [8.45, 6.246, 22.311], [5.002, 6.037, 16.056], [7.335, 7.995, 22.025], [7.013, 2.744, 23.837], [7.01, 9.744, 23.834], [8.833, 9.807, 20.172], [4.84, 4.545, 19.62], [3.471, 9.709, 20.101], [2.086, 0.983, 22.014], [9.818, 6.241, 23.784], [8.749, 2.705, 20.124], [8.448, 2.747, 22.306], [3.203, 9.734, 22.312], [0.783, 9.2, 19.145], [7.667, 9.676, 18.281], [1.362, 9.098, 13.733], [9.862, 4.495, 21.821], [2.09, 7.982, 22.021], [7.334, 4.5, 22.026], [2.086, 4.483, 22.016], [0.775, 2.899, 20.009], [9.82, 2.743, 23.778], [5.866, 7.99, 23.42], [3.202, 2.735, 22.307], [4.62, 8.21, 12.871], [4.762, 7.708, 16.378], [2.333, 0.039, 14.478], [8.387, 9.064, 15.876], [8.338, 1.224, 11.048], [8.706, 7.94, 18.33], [3.31, 7.686, 14.671], [7.347, 2.737, 17.93], [8.464, 3.269, 14.203], [2.929, 2.504, 16.427], [3.588, 10.245, 12.834], [8.478, 3.26, 16.03], [8.521, 0.623, 12.785], [1.396, 4.87, 13.897], [2.472, 4.894, 15.249], [6.631, 0.093, 16.678], [8.771, 7.281, 13.578], [3.951, 0.762, 17.956], [10.259, 4.284, 14.475], [0.727, 4.149, 17.761], [7.75, 4.914, 13.787], [6.113, 7.826, 17.804], [9.308, 7.607, 15.227]]}, "structure_after_r2SCAN": {"cell_angstrom": [10.5, 10.5, 29.0], "elements": "Si O O O O Si O Si O O O O O O O O Si O O O O Si Si O Si Si Si Si O O O O O O O O O Si O O O Si Si O O O Si O Si Si Si Si O O Si O O O O O O O Si Si O O Si Si O Si O O Hf O O O Hf O O Hf O Hf Hf Hf O O O Hf Hf Hf O O O O O O O O O O O Hf O Hf Hf O O O Hf Hf O Hf O Hf O O O O O Hf Hf O O O O O Hf O O O O Hf Hf O Hf O O O O O O O Hf Hf Dy Ti Ti O O O O Dy Ti O O O Ti Ti O O O O O O O O Ti", "tags": "11111001100110100000000001110111011111111100100110011011011010110000000121211111112121121212121212212222112111111121222221222111221221112222122211111111111111111111111", "positions_angstrom": [[10.378, 9.329, 10.858], [2.346, 1.715, 11.097], [9.339, 1.662, 13.773], [0.634, 7.92, 10.926], [3.989, 0.032, 10.27], [8.188, 0.898, 6.806], [1.486, 5.811, 5.157], [4.183, 1.438, 16.265], [5.774, 8.569, 14.896], [5.612, 6.841, 7.153], [10.018, 4.666, 8.416], [8.299, 3.485, 9.911], [1.592, 6.519, 12.743], [2.063, 1.444, 7.777], [8.981, 9.051, 10.112], [3.98, 1.221, 5.828], [5.26, 0.381, 6.399], [0.76, 6.857, 7.472], [5.217, 0.581, 7.999], [10.128, 4.132, 5.91], [8.543, 2.496, 7.132], [6.962, 6.324, 7.952], [1.515, 7.2, 6.066], [6.756, 0.891, 5.994], [4.861, 9.972, 9.108], [1.874, 6.917, 11.004], [9.346, 2.293, 10.285], [5.668, 3.131, 12.641], [9.312, 0.175, 5.831], [4.814, 1.956, 11.933], [8.25, 5.709, 11.26], [3.348, 7.454, 11.21], [3.102, 7.544, 6.28], [9.864, 9.953, 12.264], [7.037, 2.401, 13.182], [0.68, 7.023, 15.08], [6.281, 9.421, 9.763], [1.34, 2.378, 12.157], [0.976, 10.283, 10.087], [10.301, 1.78, 9.064], [6.559, 5.456, 9.256], [1.786, 7.648, 14.038], [1.259, 4.335, 5.87], [4.125, 8.691, 8.414], [1.574, 5.812, 9.804], [7.865, 5.227, 7.086], [2.407, 1.551, 6.146], [7.075, 10.227, 13.562], [7.711, 6.25, 12.702], [0.943, 5.465, 8.293], [9.067, 4.085, 7.165], [7.763, 9.159, 9.099], [4.879, 3.807, 13.872], [0.387, 9.993, 7.696], [6.914, 9.726, 15.087], [6.338, 7.018, 12.544], [1.448, 0.438, 5.45], [6.126, 4.108, 11.417], [2.006, 3.826, 12.472], [7.754, 7.709, 8.385], [10.397, 2.709, 11.486], [8.077, 10.421, 8.151], [7.302, 4.66, 10.452], [3.672, 0.911, 11.564], [0.643, 8.482, 5.513], [5.111, 9.277, 6.074], [0.287, 9.986, 6.073], [4.492, 8.036, 6.958], [2.027, 2.975, 5.413], [0.948, 0.635, 8.697], [1.867, 4.512, 7.373], [1.746, 10.004, 15.984], [8.393, 9.753, 22.056], [3.518, 8.205, 17.592], [4.512, 9.746, 23.542], [6.159, 4.69, 17.834], [9.984, 1.122, 19.448], [6.048, 9.906, 19.298], [8.684, 0.906, 17.917], [9.811, 4.712, 16.236], [5.864, 2.592, 19.366], [4.597, 7.899, 19.404], [0.558, 0.992, 23.153], [2.221, 9.846, 17.887], [7.278, 1.004, 21.772], [8.566, 6.19, 19.971], [1.464, 1.51, 13.532], [5.81, 0.999, 23.166], [7.337, 6.274, 18.271], [3.15, 6.237, 22.062], [3.504, 6.284, 19.908], [1.704, 9.739, 23.58], [5.962, 6.358, 19.714], [4.513, 6.241, 23.543], [3.562, 4.359, 17.833], [1.705, 6.237, 23.58], [8.702, 4.658, 17.966], [6.958, 6.253, 23.594], [1.708, 2.738, 23.579], [8.683, 6.369, 16.009], [4.563, 4.497, 21.578], [0.561, 7.99, 23.157], [4.559, 0.994, 21.581], [0.56, 4.49, 23.156], [2.116, 2.909, 18.223], [4.046, 0.397, 15.073], [4.516, 2.749, 23.535], [5.417, 2.495, 16.347], [4.267, 4.192, 15.773], [10.008, 7.84, 19.55], [1.187, 1.092, 18.201], [4.804, 0.957, 19.583], [0.579, 6.224, 19.334], [10.07, 4.533, 19.504], [9.806, 1.004, 21.569], [3.384, 2.703, 19.884], [9.81, 7.998, 21.573], [4.563, 7.989, 21.584], [9.763, 9.753, 23.527], [5.809, 4.499, 23.168], [8.396, 6.253, 22.061], [4.969, 6.053, 15.887], [7.281, 8.001, 21.776], [6.958, 2.75, 23.588], [6.955, 9.75, 23.585], [8.771, 9.809, 19.923], [4.786, 4.548, 19.388], [3.424, 9.72, 19.869], [2.032, 0.989, 21.765], [9.764, 6.247, 23.534], [8.688, 2.718, 19.848], [8.394, 2.754, 22.057], [3.149, 9.74, 22.063], [0.73, 9.225, 18.958], [7.605, 9.688, 18.043], [1.357, 9.096, 13.567], [9.807, 4.501, 21.572], [2.036, 7.988, 21.772], [7.28, 4.506, 21.777], [2.032, 4.489, 21.766], [0.72, 2.908, 19.771], [9.766, 2.749, 23.529], [5.811, 7.997, 23.17], [3.148, 2.741, 22.058], [4.704, 8.301, 12.697], [4.696, 7.724, 16.153], [2.288, 0.063, 14.31], [8.385, 9.116, 15.578], [8.355, 1.186, 10.925], [8.648, 7.954, 18.067], [3.343, 7.722, 14.479], [7.345, 2.77, 17.756], [8.451, 3.263, 14.024], [2.909, 2.488, 16.199], [3.508, 10.293, 12.714], [8.44, 3.289, 15.839], [8.479, 0.587, 12.658], [1.404, 4.878, 13.742], [2.479, 4.902, 15.093], [6.57, 0.062, 16.434], [8.844, 7.272, 13.353], [3.893, 0.752, 17.746], [10.265, 4.26, 14.289], [0.663, 4.129, 17.519], [7.731, 4.934, 13.656], [6.05, 7.855, 17.605], [9.354, 7.661, 14.993]]}, "notes_on_the_results": {"known_limit": "Where our DFT code holds a lanthanide's 4f shell in the core, it uses pslibrary's PAW files with an added f projector. That projector was set by agreement with VASP, so a repeat in VASP isn't wholly independent. "}, "run_times": ["melt and quench of 2 cells with the learned potential PET-MAD, 64 runs (167 atoms): 2,048 to 5,146 s each on 4 vCPUs (AMD EPYC, Intel Xeon).", "r²SCAN relaxation in our DFT code, 127 runs (167 atoms): 100 to 1,174 s each on 16 vCPUs (AMD EPYC, Intel Xeon).", "HSE06 single point in our DFT code, 4 runs (167 atoms): 507 to 1,115 s each on 16 vCPUs (AMD EPYC, Intel Xeon)."]}